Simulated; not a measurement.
{"formula": "Cs3MnBr5", "space_group": "I4/mcm", "property": "effective masses", "method": {"name": "r²SCAN+U+rVV10 without spin–orbit coupling or phonons, as the bare bands' conductivity masses, averaged over each edge's carriers at 300 K", "program": "The DFT code and BoltzTraP2 26.3.1"}, "notes": ["A carrier's mass is the harmonic mean over directions.", "The distance to the next band is the least at one k-point, among the states within 0.1 eV of the edge.", "A density-of-states mass is that of one band with both spins which would hold as many carriers.", "Spin–orbit coupling splits a degenerate valence top, and can make the holes' density-of-states mass lighter.", "The moments are held in their order, which a real crystal may have lost at 300 K. Another order, even of nearly the same energy, can halve or double a heavy mass.", "These masses can depend strongly on the U, and with the same U two codes differed by a quarter in one of our tests. Real carriers in such a crystal may hop as small polarons, which are left out.", "The remaining notes are on the crystal's structure and ground state.", "In our tests on five chlorides and bromides, the gap in r²SCAN with a U was up to 1.5 eV too narrow.", "r²SCAN+U+rVV10 can choose the wrong magnetic order, or give one to a crystal that really has none."], "caution": "Some of these results are doubtful; see the notes after them.", "values": {"electron_mass_mₑ": 3.2, "electron_masses_by_direction_mₑ": {"in the ab plane": 4.8, "along c": 1.9}, "electron_density_of_states_mass_mₑ": 1.5, "effective_density_of_conduction_states_at_300_K_per_cm3": 4.6e+19, "conduction_bottom_at": "Γ", "distance_to_the_next_conduction_band_of_its_spin_eV": 0.03, "distance_to_the_conduction_bottom_of_the_other_spin_eV": 0.04, "hole_mass_mₑ": 4.8, "hole_masses_by_direction_mₑ": {"in the ab plane": 4.3, "along c": 6.3}, "hole_density_of_states_mass_mₑ": 4.6, "effective_density_of_valence_states_at_300_K_per_cm3": 2.5e+20, "valence_top_at": "Γ", "distance_to_the_next_valence_band_of_its_spin_eV": 0.0, "distance_to_the_valence_top_of_the_other_spin_eV": 0.06}, "structure": {"cell": {"a": 9.447, "c": 15.492}, "sites": [["Cs", "4a", 0, 0, 0.25], ["Cs", "8h", 0.1553, 0.6553, 0], ["Mn", "4b", 0, 0.5, 0.25], ["Br", "4c", 0, 0, 0], ["Br", "16l", 0.15, 0.65, 0.3462]], "relaxed_in": "r²SCAN+U+rVV10 (U = 1.7 eV on Mn)", "starting_structure": "a calculated one from the Materials Project"}, "ground_state": {"method": "r²SCAN+U+rVV10", "program": "dft", "energy_above_hull_meV_per_atom": 13, "magnetic_order": "ferromagnetic", "kind_of_order_is_decided_in_this_method": false}, "notes_on_the_results": {"notes": ["Two bands of one spin meet at the valence top.", "The remaining notes are on the crystal's structure and ground state.", "The magnetic order is undecided, since the lowest states are too close to rank with confidence.", "The gap depends on the order: in r²SCAN+U+rVV10 and on the same k-points, another state, with opposed spins and no net moment, has a gap that is 0.19 eV wider."], "on_the_method": {"known_error": "We have no test on magnets or on bands as narrow as its electrons' and holes', whose masses depend strongly on the functional and the U, and whose real carriers often hop as small polarons."}}, "run_times": {"this_property": ["r²SCAN+U+rVV10 single point with band energies, 6 runs (18 atoms, 75 k-points, spin-polarised): from 19 s (bands at 12 k-points) to 2.4 min (bands at 320 k-points) on 16 vCPUs (AMD EPYC), summing to 8.2 min.", "BoltzTraP2, band interpolation and Boltzmann transport (18 atoms, 28 bands, 352 irreducible k-points): 13 s on 4 vCPUs (AMD EPYC).", "Together these used 2.2 vCPU-hours."]}}